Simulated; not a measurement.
{"formula": "FeC2O4·2H2O", "space_group": "C2/c", "property": "phonon spectrum", "method": {"name": "harmonic phonons by finite displacements in r²SCAN+U+rVV10", "program": "The DFT code for the forces and phonopy 4.13 for the interpolation, with our own scripts for the force constants and sums", "known_error": "In our tests of r²SCAN on magnetic insulators, mostly with a U, the highest optical frequency at Γ, without any longitudinal shift, was typically 1% from the measured one and at worst 35% (17 crystals), and the entropy, which lacks the spins' part, up to 22% too low (4)."}, "notes": ["The force constants are from frozen waves at 8 distinct wavevectors, on a superlattice that is at least 11 Å across.", "Its magnetic state has less symmetry than its space group, as has any distortion that comes with it, which can split modes, and where it makes two kinds of one named point, the softer is listed.", "The LO–TO splitting is from Born charges and ε∞ found by perturbation theory with PBEsol+U, on the crystal as relaxed in PBEsol+U, with a U of 3.5 eV on Fe, so the longitudinal modes and the highest frequency are less sure than the rest.", "The optical frequencies at Γ are without the shift of the longitudinal modes.", "The sums over the modes are given whether or not the crystal survives to each temperature, and leave out anharmonicity, thermal expansion and the spins' part.", "An instability between the calculated wavevectors could be missed, as could a weak one to a uniform strain.", "The Debye temperature is that of a Debye spectrum with the same mean frequency, and can lie far from the usual one, which rests on the sound waves.", "The dispersion's lines are in the reciprocal axes of the conventional cell, and run from Γ up to the wave that doubles the primitive cell. A point with * is interpolated, which is least sure for the lowest branches, and can make a real mode imaginary. At ζ = 0 the longitudinal modes have their shift for that direction. The moments make some equivalent directions unlike. Each line is only one of those, and its indices don't say which.", "Wavevectors q are in the reciprocal axes of the conventional cell.", "The remaining notes are on the crystal's structure and ground state.", "In our tests on oxides, the gap in r²SCAN with a U missed measured ones by 0.5 eV on average, and was about as often too wide as too narrow.", "r²SCAN+U+rVV10 can choose the wrong magnetic order, or give one to a crystal that really has none."], "caution": "Some of these results are doubtful; see the notes after them.", "values": {"has_imaginary_modes": false, "highest_frequency_cm-1": 3551, "optical_frequencies_at_gamma_cm-1": [67, 84, 98, 108, 141, 145, 149, 158, 160, 169, 185, 185, 186, 205, 206, 215, 218, 222, 224, 268, 270, 271, 285, 304, 305, 329, 341, 379, 381, 440, 442, 474, 478, 531, 532, 547, 574, 606, 606, 632, 634, 759, 759, 775, 795, 841, 843, 857, 861, 872, 886, 886, 896, 929, 930, 1347, 1360, 1463, 1464, 1556, 1566, 1593, 1608, 1628, 1637, 1654, 1659, 3356, 3360, 3361, 3387, 3411, 3414, 3426, 3435], "highest_longitudinal_frequency_at_gamma_cm-1": 3551, "frequencies_at_zone_boundary_cm-1": {"q = (0, 0, 1/2)": [44, 44, 47, 47, 115, 115, 133, 133, 145, 145, 163, 163, 172, 172, 183, 183, 215, 215, 225, 225, 235, 235, 257, 257, 279, 279, 304, 304, 344, 344, 374, 374, 443, 443, 474, 474, 534, 534, 601, 601, 604, 604, 630, 630, 759, 759, 816, 816, 829, 829, 846, 846, 888, 888, 901, 901, 923, 923, 1367, 1367, 1462, 1462, 1561, 1561, 1603, 1603, 1633, 1633, 1654, 1654, 3358, 3358, 3373, 3374, 3412, 3412, 3490, 3491], "q = (1, 0, 0)": [48, 61, 64, 64, 93, 115, 124, 136, 136, 143, 157, 161, 163, 184, 205, 206, 207, 211, 220, 226, 240, 240, 243, 243, 278, 282, 301, 303, 326, 333, 396, 396, 436, 441, 476, 482, 532, 534, 577, 585, 603, 604, 619, 640, 754, 759, 808, 822, 837, 846, 850, 855, 861, 868, 922, 925, 926, 926, 1357, 1358, 1461, 1463, 1558, 1566, 1594, 1596, 1620, 1646, 1648, 1662, 3357, 3361, 3363, 3379, 3410, 3412, 3448, 3463], "q = (1, 0, 1/2)": [50, 50, 61, 61, 78, 78, 118, 118, 143, 143, 160, 160, 173, 173, 202, 202, 210, 210, 216, 216, 219, 219, 269, 269, 278, 278, 307, 307, 333, 333, 390, 390, 441, 442, 483, 483, 532, 532, 555, 555, 606, 606, 640, 641, 757, 757, 788, 788, 848, 848, 858, 858, 887, 887, 898, 898, 937, 937, 1353, 1353, 1464, 1464, 1561, 1561, 1601, 1601, 1626, 1626, 1662, 1662, 3360, 3360, 3378, 3378, 3414, 3414, 3424, 3424], "q = (1/2, 1/2, 0)": [51, 72, 90, 91, 106, 120, 134, 146, 148, 162, 166, 173, 180, 186, 189, 196, 201, 208, 210, 220, 224, 233, 249, 254, 275, 276, 305, 315, 334, 345, 379, 384, 446, 451, 475, 479, 529, 530, 590, 593, 597, 611, 615, 620, 771, 782, 803, 812, 829, 831, 849, 850, 872, 885, 889, 902, 925, 928, 1345, 1351, 1462, 1463, 1573, 1579, 1584, 1587, 1646, 1661, 1670, 1711, 3360, 3361, 3367, 3370, 3412, 3418, 3426, 3434], "q = (1/2, 1/2, 1/2)": [58, 64, 81, 95, 109, 119, 138, 147, 149, 152, 162, 174, 183, 187, 190, 202, 204, 205, 218, 222, 222, 224, 250, 257, 275, 275, 309, 315, 326, 338, 386, 387, 448, 448, 476, 477, 528, 530, 589, 599, 601, 606, 615, 615, 777, 780, 801, 802, 833, 838, 849, 849, 867, 877, 902, 904, 925, 925, 1348, 1350, 1462, 1463, 1578, 1580, 1581, 1586, 1648, 1654, 1677, 1708, 3359, 3360, 3362, 3377, 3415, 3417, 3429, 3430]}, "dispersion_cm-1": {"(ζ, 0, 0)": {"ζ = 0": [0, 0, 0, 67, 84, 98, 108, 141, 149, 155, 160, 160, 169, 185, 185, 186, 205, 206, 216, 218, 222, 224, 268, 271, 271, 304, 305, 307, 329, 341, 381, 395, 440, 442, 478, 480, 531, 532, 574, 599, 606, 606, 632, 634, 759, 759, 795, 799, 841, 843, 861, 867, 872, 886, 896, 900, 929, 930, 1355, 1360, 1463, 1464, 1556, 1566, 1593, 1608, 1628, 1637, 1654, 1660, 3360, 3361, 3387, 3389, 3411, 3426, 3435, 3463], "ζ = 1/2*": [27, 41, 62, 76, 83, 102, 122, 127, 136, 150, 157, 164, 167, 177, 195, 199, 207, 212, 220, 221, 224, 227, 260, 271, 274, 283, 304, 304, 335, 339, 383, 394, 440, 441, 479, 479, 532, 534, 570, 588, 604, 605, 627, 639, 757, 760, 800, 810, 844, 845, 849, 856, 879, 882, 899, 903, 931, 932, 1357, 1360, 1462, 1463, 1557, 1566, 1596, 1604, 1626, 1633, 1657, 1659, 3358, 3360, 3374, 3383, 3414, 3415, 3451, 3451], "ζ = 1": [48, 61, 64, 64, 93, 115, 124, 136, 136, 143, 157, 161, 163, 184, 205, 206, 207, 211, 220, 226, 240, 240, 243, 243, 278, 282, 301, 303, 326, 333, 396, 396, 436, 441, 476, 482, 532, 534, 577, 585, 603, 604, 619, 640, 754, 759, 808, 822, 837, 846, 850, 855, 861, 868, 922, 925, 926, 926, 1357, 1358, 1461, 1463, 1558, 1566, 1594, 1596, 1620, 1646, 1648, 1662, 3357, 3361, 3363, 3379, 3410, 3412, 3448, 3463]}, "(0, ζ, 0)": {"ζ = 0": [0, 0, 0, 67, 84, 98, 109, 141, 145, 149, 158, 160, 173, 185, 186, 186, 206, 206, 215, 218, 222, 224, 268, 270, 271, 285, 304, 329, 337, 355, 379, 381, 440, 445, 474, 478, 531, 533, 547, 574, 606, 606, 634, 641, 759, 775, 787, 795, 841, 843, 857, 861, 872, 886, 886, 896, 929, 931, 1347, 1360, 1463, 1464, 1556, 1566, 1593, 1611, 1628, 1654, 1659, 1750, 3356, 3360, 3361, 3390, 3411, 3414, 3426, 3446], "ζ = 1/2*": [48, 72, 78, 99, 111, 122, 127, 154, 156, 157, 161, 172, 179, 185, 192, 195, 199, 203, 216, 221, 227, 235, 248, 254, 274, 279, 308, 317, 322, 342, 386, 387, 446, 449, 475, 478, 529, 531, 582, 603, 605, 609, 613, 616, 769, 785, 803, 816, 827, 834, 846, 848, 867, 876, 904, 908, 923, 926, 1345, 1351, 1462, 1464, 1575, 1578, 1580, 1588, 1651, 1658, 1663, 1721, 3357, 3360, 3362, 3378, 3412, 3419, 3431, 3438], "ζ = 1": [48, 61, 64, 64, 93, 115, 124, 136, 136, 143, 157, 161, 163, 184, 205, 206, 207, 211, 220, 226, 240, 240, 243, 243, 278, 282, 301, 303, 326, 333, 396, 396, 436, 441, 476, 482, 532, 534, 577, 585, 603, 604, 619, 640, 754, 759, 808, 822, 837, 846, 850, 855, 861, 868, 922, 925, 926, 926, 1357, 1358, 1461, 1463, 1558, 1566, 1594, 1596, 1620, 1646, 1648, 1662, 3357, 3361, 3363, 3379, 3410, 3412, 3448, 3463]}, "(0, 0, ζ)": {"ζ = 0": [0, 0, 0, 67, 84, 98, 108, 141, 145, 149, 158, 160, 169, 185, 185, 186, 205, 206, 217, 218, 223, 224, 268, 270, 271, 304, 305, 328, 329, 341, 379, 381, 440, 442, 475, 478, 531, 532, 574, 605, 606, 632, 634, 663, 759, 759, 784, 795, 841, 843, 861, 864, 872, 886, 894, 896, 929, 930, 1360, 1369, 1463, 1464, 1556, 1566, 1593, 1608, 1628, 1637, 1654, 1659, 3360, 3361, 3365, 3387, 3411, 3426, 3435, 3551], "ζ = 1/4*": [22, 22, 57, 70, 75, 113, 121, 141, 143, 147, 162, 163, 165, 179, 184, 184, 208, 215, 221, 222, 225, 225, 257, 274, 274, 294, 304, 313, 338, 344, 377, 378, 441, 443, 474, 476, 532, 534, 579, 604, 605, 624, 628, 651, 758, 760, 795, 805, 839, 841, 847, 856, 882, 890, 894, 899, 926, 928, 1363, 1368, 1462, 1463, 1557, 1564, 1596, 1607, 1630, 1636, 1653, 1658, 3359, 3359, 3367, 3383, 3411, 3417, 3454, 3532], "ζ = 1/2": [44, 44, 47, 47, 115, 115, 133, 133, 145, 145, 163, 163, 172, 172, 183, 183, 215, 215, 225, 225, 235, 235, 257, 257, 279, 279, 304, 304, 344, 344, 374, 374, 443, 443, 474, 474, 534, 534, 601, 601, 604, 604, 630, 630, 759, 759, 816, 816, 829, 829, 846, 846, 888, 888, 901, 901, 923, 923, 1367, 1367, 1462, 1462, 1561, 1561, 1603, 1603, 1633, 1633, 1654, 1654, 3358, 3358, 3373, 3374, 3412, 3412, 3490, 3491]}}, "density_of_states": {"bin_width_cm-1": 200, "percent_of_modes": [21, 20, 10, 9, 14, 0, 3, 7, 5, 0, 0, 0, 0, 0, 0, 0, 5, 5]}, "mean_frequency_cm-1": 907, "mean_frequency_by_element_cm-1": {"Fe": 199, "H": 1691, "C": 966, "O": 483}, "debye_temperature_of_the_mean_frequency_K": 1741, "widest_gap_cm-1": 1603, "branch_groups": [{"branches": 30, "range_cm-1": [0, 355], "kinetic_energy_percent": {"O": 71, "Fe": 18}}, {"branches": 2, "range_cm-1": [374, 406], "kinetic_energy_percent": {"O": 66, "Fe": 28}}, {"branches": 2, "range_cm-1": [436, 451], "kinetic_energy_percent": {"O": 93}}, {"branches": 2, "range_cm-1": [473, 487], "kinetic_energy_percent": {"C": 68, "O": 30}}, {"branches": 2, "range_cm-1": [528, 535], "kinetic_energy_percent": {"O": 86, "C": 10}}, {"branches": 6, "range_cm-1": [547, 663], "kinetic_energy_percent": {"H": 58, "O": 35}}, {"branches": 14, "range_cm-1": [753, 937], "kinetic_energy_percent": {"H": 55, "O": 25, "C": 19}}, {"branches": 2, "range_cm-1": [1345, 1369], "kinetic_energy_percent": {"O": 55, "C": 45}}, {"branches": 2, "range_cm-1": [1461, 1464], "kinetic_energy_percent": {"C": 63, "O": 36}}, {"branches": 4, "range_cm-1": [1556, 1611], "kinetic_energy_percent": {"H": 81}}, {"branches": 4, "range_cm-1": [1620, 1750], "kinetic_energy_percent": {"C": 63, "O": 25, "H": 12}}, {"branches": 4, "range_cm-1": [3353, 3397], "kinetic_energy_percent": {"H": 95}}, {"branches": 4, "range_cm-1": [3409, 3551], "kinetic_energy_percent": {"H": 93}}], "zero_point_energy_meV_per_atom": 168.8, "vibrational_free_energy_meV_per_atom": {"50 K": 169, "100 K": 167, "200 K": 161, "298 K": 149, "600 K": 89, "1000 K": -35}, "vibrational_entropy_J_per_K_mol_atoms": {"50 K": 1.1, "100 K": 3.6, "200 K": 9.0, "298 K": 13.6, "600 K": 24.5, "1000 K": 34.4}, "isochoric_heat_capacity_J_per_K_mol_atoms": {"50 K": 2.1, "100 K": 5.6, "200 K": 10.0, "298 K": 13.0, "600 K": 17.9, "1000 K": 20.8}, "isochoric_specific_heat_at_298_K_J_per_g_K": 0.938, "mean_on_site_force_constant_N_per_m": {"Fe": 182, "H": 256, "C": 879, "O": 476}, "rms_displacement_along_one_axis_at_298_K_Å": {"Fe": 0.125, "H": 0.183, "C": 0.115, "O": 0.136}, "rms_displacement_along_one_axis_at_0_K_Å": {"Fe": 0.049, "H": 0.137, "C": 0.057, "O": 0.068}, "rms_displacement_by_axis_at_298_K_Å": {"Fe": {"a": 0.151, "b": 0.091, "c": 0.138}, "H": {"a": 0.189, "b": 0.186, "c": 0.18}, "C": {"a": 0.135, "b": 0.097, "c": 0.121}, "O": {"a": 0.168, "b": 0.114, "c": 0.142}}}, "structure": {"cell": {"a": 11.07, "b": 5.585, "c": 9.292, "beta": 124.43}, "sites": [["Fe", "4e", 0, 0.0603, 0.25], ["H", "8f", 0.1696, 0.157, 0.1433], ["H", "8f", 0.2287, 0.3835, 0.6499], ["C", "8f", 0.0517, 0.4384, 0.8512], ["O", "8f", 0.0891, 0.3617, 0.4262], ["O", "8f", 0.0901, 0.2381, 0.9247], ["O", "8f", 0.1844, 0.0583, 0.2395]], "relaxed_in": "r²SCAN+U+rVV10 (U = 2.5 eV on Fe)", "starting_structure": "a measured one from the Crystallography Open Database"}, "ground_state": {"method": "r²SCAN+U+rVV10", "program": "dft", "energy_above_hull_meV_per_atom": 40, "magnetic_order": "antiferromagnetic"}, "notes_on_the_results": {"notes": ["The zone's boundary is listed only where a wave doubles the cell. The softest mode there has 50% of its kinetic energy on O, 35% on Fe and 13% on C.", "The displacements are rough, since they rest on long waves that slide layers, chains or molecules past one another.", "The forces are those of its calculated antiferromagnetic order at 0 K.", "The remaining notes are on the crystal's structure and ground state.", "Its volume ends 9% smaller and its cell's a ends 8% shorter than in the measured structure from which it began. The calculation leaves out thermal and zero-point expansion."]}, "run_times": {"this_property": ["r²SCAN+U+rVV10 single point, 352 runs (spin-polarised): from 48 s (52 atoms, 72 k-points) to 3.4 min (104 atoms, 36 k-points) on 16 vCPUs, summing to 12 h.", "PBEsol+U single point, 2 runs (52 atoms, 20 k-points, spin-polarised): 14 s each on 16 vCPUs (AMD EPYC).", "PBEsol+U search for the lowest filling of the orbitals (52 atoms, 6 k-points, spin-polarised, light settings): 1.8 min on 4 vCPUs (AMD EPYC).", "PBEsol+U relaxation, 3 runs (52 atoms, spin-polarised): from 16 s (16 k-points, 2 steps) to 45 s (84 k-points, 2 steps) on 16 vCPUs (AMD EPYC), summing to 1.7 min.", "PBEsol+U single point with band energies, 2 runs (52 atoms, 84 k-points, spin-polarised): 45 s (bands at 29 k-points) and 67 s (bands at 107 k-points) on 16 vCPUs (AMD EPYC).", "PBEsol+U DFPT permittivity and Born charges with their ground state (52 atoms, 36 k-points, 144-point k-mesh for the field's response in a reduced basis, spin-polarised): 11 min on 32 vCPUs (AMD EPYC).", "phonopy, phonon spectrum and thermal properties from given force constants (26 atoms): 23 s on 4 vCPUs (AMD EPYC).", "phonopy, phonon density of states from given force constants (26 atoms): 10 s on 4 vCPUs (AMD EPYC).", "phonopy, phonon dispersion from given force constants (26 atoms): 2 s on 4 vCPUs (AMD EPYC).", "Together these used 207 vCPU-hours."]}}